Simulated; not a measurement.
{"formula": "Ga6Sn", "space_group": "P4/nbm", "property": "relaxed structure and formation energy", "method": {"name": "r²SCAN", "program": "dft", "known_error": "On alloys and other crystals with few anions or none in our tests, it missed measured formation enthalpies by 0.05 eV per atom and volumes by 1.5% on average. Its competing phases and elements may have used any of our builds. Put on one zero, their energies agreed within 0.13 meV per atom in nine of ten, but about one magnetic run in fifty ended in another state."}, "notes": ["A learned potential took the relaxation's first steps, and DFT finished it. No distortion of lower symmetry was looked for, except any that an order of spins or orbitals brings, so the crystal may be unstable against one.", "The values with spin–orbit coupling rest on a further run, with no atom moved. All the others leave it out.", "The hull is built from a list of measured and predicted phases of these elements, in the same method. Most of those were relaxed by a learned potential and then loosely by DFT, which in a few left the potential's cell as it was.", "The states at the Fermi level are averaged over about 0.1 eV.", "A label such as Ga1 counts that element's sites, in the structure's order.", "The formation energy is relative to α-Ga and grey Sn.", "Our list of phases has no other structure of this formula, so none was compared.", "r²SCAN puts grey tin, the reference for Sn, about 0.1 eV per atom too far below white tin, the metal (against the real difference in Mehl et al., arXiv:2010.07168). So a metal's formation energy can be about 0.1 eV too high for each Sn atom, as our fit to measured intermetallics also finds, with a wide scatter. That changes its energy above the hull only where elemental Sn is a competing phase."], "structure": {"origin_choice": 2, "cell": {"a": 6, "c": 7.649}, "sites": [["Ga", "4g", 0.25, 0.25, 0.1663], ["Ga", "8m", 0.0843, 0.9157, 0.3581], ["Sn", "2c", 0.75, 0.25, 0]], "relaxed_in": "r²SCAN", "before_relaxation": {"source": "a calculated one from the Alexandria database", "space_group": "P4/nbm", "origin_choice": 2, "cell": {"a": 6.312, "c": 7.352}, "sites": [["Ga", "4g", 0.25, 0.25, 0.1741], ["Ga", "8m", 0.0853, 0.9147, 0.3548], ["Sn", "2c", 0.75, 0.25, 0]]}}, "values": {"formation_energy_eV_per_atom": 0.115, "energy_above_hull_meV_per_atom": 115, "cohesive_energy_eV_per_atom": 2.78, "band_gap_eV": 0.0, "states_at_fermi_level_per_eV_per_atom": 0.34, "unenhanced_sommerfeld_coefficient_mJ_per_K2_per_mol_of_atoms": 0.79, "density_g_per_cm3": 6.48, "volume_Å3_per_atom": 19.67, "magnetic_order": "none", "formation_energy_with_spin_orbit_eV_per_atom": 0.117, "band_gap_with_spin_orbit_eV": 0.0, "states_at_fermi_level_with_spin_orbit_per_eV_per_atom": 0.34, "dimensions_of_bonding": 3, "is_polar": false, "nearest_neighbours_Å": {"Ga–Ga": 2.54, "Ga–Sn": 3.08}, "neighbours": {"Ga1": "5 Ga (1 at 2.54 and 4 at 2.68 Å) and 4 Sn at 3.26 Å", "Ga2": "10 Ga at 2.60 to 3.17 Å and 1 Sn at 3.08 Å", "Sn": "12 Ga (4 at 3.08 and 8 at 3.26 Å)"}, "lowest_mixture_of_other_formulas": [{"formula": "Ga", "share_of_atoms": 0.857}, {"formula": "Sn", "share_of_atoms": 0.143}], "energy_above_that_mixture_meV_per_atom": 115}, "notes_on_the_results": {"notes": ["No moments survive from a start with parallel spins."]}, "run_times": {"relaxation_and_ground_state": ["The learned potential PET-MAD, first guess at the structure, which DFT may not use (14 atoms): 11 s on 4 vCPUs (AMD EPYC).", "r²SCAN single point, 4 runs (14 atoms): from 12 s (108 k-points, light settings) to 25 s (320 k-points) on 4 vCPUs (Intel Xeon), summing to 74 s.", "r²SCAN relaxation, 2 runs (14 atoms): 7 s (150 k-points, 4 steps) and 10 s (320 k-points, 5 steps) on 16 vCPUs (AMD EPYC).", "r²SCAN single point with band energies (14 atoms, 245 k-points, bands at 90 k-points): 10 s on 16 vCPUs (AMD EPYC).", "r²SCAN single point with density of states (14 atoms, 64 k-points, 512-point k-mesh for the density of states): 26 s on 4 vCPUs (Intel Xeon).", "r²SCAN+SOC single point with density of states (14 atoms, 64 k-points, 512-point k-mesh for the density of states): 28 s on 16 vCPUs (AMD EPYC).", "Together these used 22 vCPU-minutes."]}}